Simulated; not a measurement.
{"formula": "Mg3HgTe4", "space_group": "P-43m", "property": "point defect", "of": {"defect": "interstitial Te"}, "method": {"name": "HSE06 supercell at one k-point, with the atoms held where r²SCAN+rVV10 left them after a search in PBEsol, and corrected for its size", "program": "VASP 6.6.1, with our DFT code for the band gap and the permittivities, and pydefect 0.10.1 for the correction", "known_error": "This sort of defect wasn't checked systematically, but donors' levels deeper than 0.1 eV were 0.3 eV from measured ones on average, and anion vacancies' 0.5 eV."}, "notes": ["Charges from +4 to −2 were calculated, in a supercell of 48 atoms whose images lie 11.2 Å apart. There, at one mean-value k-point, away from Γ, VASP relaxed 23 defect structures with PBEsol, and then, with r²SCAN+rVV10, the best at each charge that the defect held. A relaxation stops, often at its first step in the second functional, once it is predicted to gain under 4 meV more in the first or 8 meV in the second, and that gain is counted. One that runs out of steps may have up to 50 meV left. The size correction (after Kumagai and Oba) uses a static permittivity of 10.0.", "Each charge's spin was chosen at a k-point that splits degenerate levels, and in PBEsol unless another came close there, so a higher one may be the true one. Only its likeliest places were calculated, so a lower one may have been missed. Only the nearest neighbours are listed, so longer bonds may be left out.", "The remaining notes are on the crystal's structure and ground state.", "The gap in r²SCAN+rVV10 is typically 20 to 30% too narrow, by our tests.", "With spin–orbit coupling a gap in r²SCAN+rVV10 is usually too narrow, so it needn't be nearer the real one than the gap without."], "caution": "Some of these results are doubtful; see the notes after them.", "structure": {"cell": {"a": 6.459}, "sites": [["Mg", "3c", 0, 0.5, 0.5], ["Hg", "1a", 0, 0, 0], ["Te", "4e", 0.2538, 0.2538, 0.2538]], "relaxed_in": "r²SCAN+rVV10", "starting_structure": "a calculated one, made by putting other elements into a structure from the Materials Project or the Crystallography Open Database and relaxing it with the learned potential PET-OMat"}, "values": {"host_band_gap_eV": 1.99, "stable_charges": [2, 1, 0], "transition_levels": [{"charges": "+2/+1", "above_valence_band_eV": 0.13, "below_conduction_band_eV": 1.86}, {"charges": "+1/0", "above_valence_band_eV": 0.62, "below_conduction_band_eV": 1.37}]}, "ground_state": {"method": "r²SCAN+rVV10", "program": "our DFT code", "energy_above_hull_meV_per_atom": 10, "magnetic_order": "none"}, "notes_on_the_results": {"notes": ["VASP then ran HSE06 on five of the defect's structures and on the perfect cell, with the atoms held. Those are the states that were stable in r²SCAN or might become so, and the hybrid hasn't tested any other charge. The valence-band top is the perfect cell's highest level, moved by r²SCAN's step from its k-point to the true top, and the gap of 2.0 eV is HSE06's by our DFT code. These values leave out spin–orbit coupling, which narrows the ground state's gap by 0.24 eV.", "As the Fermi level rises through the gap, the defect's charge goes from +2 to +1, then 0. (+2/+1) lies 0.13 eV above the valence-band top and 1.86 eV below the conduction-band bottom. (+1/0) lies 0.62 eV above the valence-band top and 1.37 eV below the conduction-band bottom. No negative state was found to be stable in the gap.", "Counting from the valence-band top, the study from r²SCAN+rVV10's energies, in the same gap, has (+2/+1) at 0.12 eV; (+1/0) at 0.64 eV.", "At a charge of 0, it has 3 Mg at 2.70 to 2.95 Å and 1 Te at 2.78 Å, and one Te atom has moved 1.4 Å away from it. At a charge of +1, with one unpaired electron and 84% of the atoms' spin on three Te, it has 1 Hg at 2.78 Å, 2 Te at 2.88 Å and 2 Mg at 3.37 to 3.43 Å, and one Hg atom has moved 1.1 Å away from it. At a charge of +2, it has 3 Te at 2.93 Å and 3 Mg at 2.99 Å.", "That near the valence-band top, and at so high a charge, (+2/+1) may not lie in the gap at all, given the error of the correction for the cell's size."]}, "run_times": {"this_property": ["Our DFT code, r²SCAN single point, 2 runs (8 atoms): 6 s (128 k-points) and 9 s (32 k-points) on 4 vCPUs (AMD EPYC).", "Our DFT code, r²SCAN single point with band energies, 3 runs (8 atoms): from 5 s (32 k-points, bands at 4 k-points) to 6 s (5×5×5 k-mesh, bands at 4 k-points) on 4 vCPUs, summing to 17 s.", "Our DFT code, HSE06 single point (8 atoms, 32 k-points): 12 s on 16 vCPUs (AMD EPYC).", "Our DFT code, r²SCAN DFPT Γ-point phonons, permittivity and Born charges with their ground state (8 atoms, 54 k-points, further k-points of its own for the field's response): 3.1 min on 4 vCPUs (Intel Xeon Platinum 8488C).", "pydefect, finite-size charge corrections, 28 runs: 2 to 3 s each on 4 vCPUs (AMD EPYC), summing to 70 s.", "Its runs, timed or not, include those on the perfect crystal, and the semilocal search for the defect's structures."]}}